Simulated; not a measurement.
{"formula": "Ba4Cu6F19", "space_group": "I23", "property": "electric field gradients and quadrupole couplings", "method": {"name": "r²SCAN+U (U = 3 eV on Cu)", "program": "dft", "known_error": "In our tests on 74 crystals, none a known magnet or with a U, 83 quadrupole couplings lay typically 10% from the measured ones, but small ones can be far off, and in four salts with nearly degenerate d orbitals Fe's Mössbauer splittings were mostly 1.6 to 3 times too large."}, "notes": ["The gradients are for atoms at rest. Vzz is the tensor's principal value of largest size. A coupling is the size of eQVzz/h, for the isotope's tabulated quadrupole moment Q (Stone, IAEA, INDC(NDS)-0833, 2021). A site's number counts its element's sites in the structure's order.", "The gradients are those of the magnetic state, whose order, uneven filling of the orbitals or slight distortion can give a site a gradient or an asymmetry that the structure's symmetry forbids. Where it makes a site's atoms differ, the largest is given. An NQR line leaves out the hyperfine field of that order, which would split it.", "The remaining notes are on the crystal's structure and ground state.", "r²SCAN+U can choose the wrong magnetic order, or give one to a crystal that really has none."], "caution": "Some of these results are doubtful; see the notes after them.", "structure": {"cell": {"a": 9.406}, "sites": [["Ba", "8c", 0.1653, 0.1653, 0.1653], ["Cu", "12e", 0.1621, 0.5, 0], ["F", "2a", 0, 0, 0], ["F", "12d", 0.3394, 0, 0], ["F", "24f", 0.0386, 0.3002, 0.6731]], "relaxed_in": "r²SCAN+U (U = 3 eV on Cu)", "starting_structure": "a calculated one from the Alexandria database"}, "values": {"sites": {"Ba": {"Vzz_1e21_V_per_m2": 5.44, "asymmetry": 0.0, "isotope": "137Ba", "quadrupole_coupling_size_MHz": 31.1, "highest_NQR_line_MHz": 15.5}, "Cu": {"Vzz_1e21_V_per_m2": 21.6, "asymmetry": 0.26, "Vzz_axis": "towards a neighbouring F", "isotope": "63Cu", "quadrupole_coupling_size_MHz": 115, "highest_NQR_line_MHz": 58.2}, "F1": {"Vzz_1e21_V_per_m2": 0.0}, "F2": {"Vzz_1e21_V_per_m2": -4.81, "asymmetry": 0.17}, "F3": {"Vzz_1e21_V_per_m2": 7.25, "asymmetry": 0.4}}}, "ground_state": {"method": "r²SCAN+U", "program": "dft", "energy_above_hull_meV_per_atom": 25, "magnetic_order": "ferromagnetic"}, "notes_on_the_results": {"notes": ["By Löwdin's projections, Cu's d orbitals hold 9.29 electrons, and dxy + dx²−y² − (dxz + dyz)/2 − dz² is +0.67, with z along the axis of Vzz. These counts move charge from anions to cations, so they compare only between sites with like neighbours, and to about 0.03 electron. A positive imbalance makes Vzz more positive, but uneven p orbitals, which aren't counted, often outweigh it.", "At Ba, F2 and F3, a coarser mesh of k-points may change the gradient by up to a quarter, or by 0.04 × 10²¹ V/m² where it is small.", "The remaining notes are on the crystal's structure and ground state.", "The lowest calculated mixture of competing phases rests on the fitted energy of Cu, with which that metal's compounds are usually off by 0.1 eV for each of its atoms, and seldom by over 0.3. Alloys and other metal-rich compounds of Cu are left out in r²SCAN+U, and one of them might lower the mixture.", "The electrons with a U may settle in several states, and this is the lowest that a search found in this cell.", "The ground state's Fermi level lies about 0.2 eV above a gap of about 2.2 eV, with 1 electron between them for every 29 atoms. A functional without exact exchange, or a high symmetry, can spread out a carrier that the real crystal traps.", "The crystal comes out as a metal with its U, which suits insulators: a U favours moments, and an order of charges or orbitals that would open a gap can be missed."]}, "run_times": {"this_property": ["r²SCAN+U single point with electric field gradients, 2 runs (29 atoms, spin-polarised): 65 s (256 k-points) and 73 s (5×5×5 k-mesh) on 16 vCPUs.", "r²SCAN+U single point (29 atoms, 256 k-points, spin-polarised): 2.0 min on 16 vCPUs (AMD EPYC).", "Together these used 69 vCPU-minutes."]}}